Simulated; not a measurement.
{"formula": "Sr3AlO4F", "space_group": "I4/mcm", "property": "surface energy and band edges", "of": {"face": "(1 0 0)", "termination": "Sr, with 2 O at 1.28 Å beneath it as cut"}, "method": {"name": "r²SCAN on a slab, with HSE06 for the band edges that are marked so", "program": "dft", "known_error": "In our tests on ten faces, ionisation energies were on average 0.4 eV off in HSE06 and 0.8 in r²SCAN, and up to 1.1 and 1.7 too low (MgO), and seven faces' affinities 0.3 and 0.4 eV off on average, and up to 0.9 and 1.2; the surface energy is untested."}, "notes": ["The cut isn't flat, but goes round some atoms.", "The cut breaks 31.8 Sr–O (2.68 to 2.84 Å) and 5.3 Sr–F (2.51 Å) bonds per nm², for the two new faces together.", "The slab is bare and stoichiometric. A learned potential (PET-OMat) chose its cut and starting positions, from which r²SCAN relaxed it, with its middle held. A reconstruction may have been missed.", "The remaining notes are on the crystal's structure and ground state.", "The gap in r²SCAN is typically 20 to 30% too narrow, by our tests."], "caution": "Some of these results are doubtful; see the notes after them.", "values": {"surface_energy_J_per_m2": 1.14, "ionisation_energy_eV": 1.34, "electron_affinity_eV": -3.71, "ionisation_energy_hse06_eV": 1.96, "electron_affinity_hse06_eV": -3.96, "tensile_surface_stress_averaged_over_directions_N_per_m": 0.8, "outer_atoms_move_out_from_slab_middle_A": {"Sr": -0.26}}, "structure": {"cell": {"a": 6.754, "c": 11.158}, "sites": [["Sr", "4a", 0, 0, 0.25], ["Sr", "8h", 0.1677, 0.6677, 0], ["Al", "4b", 0, 0.5, 0.25], ["O", "16l", 0.1426, 0.6426, 0.3517], ["F", "4c", 0, 0, 0]], "relaxed_in": "r²SCAN", "starting_structure": "a calculated one from the Materials Project", "slab": {"atoms": 108, "thickness_A": 20.3, "surface_cell": {"a": 6.75, "b": 11.16, "gamma": 90.0}}}, "ground_state": {"method": "r²SCAN", "program": "dft", "energy_above_hull_meV_per_atom": 0, "magnetic_order": "none"}, "notes_on_the_results": {"notes": ["The ionisation energy lies outside the usual range, so it may be wrong.", "The electron affinity lies outside the usual range, so it may be wrong.", "The slab's lowest empty level lies 4.1 eV below the crystal's conduction band. It isn't counted as a state of the face, since it is bound by under 0.7 eV, if at all, and so probably spreads into the vacuum.", "Another cut of this face gives 1.1 J/m²."]}, "run_times": {"this_property": ["The learned potential PET-OMat, first guess at the structure, which DFT may not use (18 atoms): 23 s on 4 vCPUs (Intel Xeon).", "The learned potential PET-OMat, screening and relaxations of candidate slabs, 3 runs (at most 128 atoms): from 1.8 min (1 face) to 6.5 min (12 faces) on 16 vCPUs, summing to 10 min.", "r²SCAN relaxation in a fixed cell, 10 runs (6 k-points, cell with vacuum): from 29 s (72 atoms, 5 steps) to 1.9 min (108 atoms, 6 steps) on 16 vCPUs, summing to 11 min.", "r²SCAN single point, 15 runs (cell with vacuum): from 17 s (54 atoms, 4 k-points) to 61 s (90 atoms, 9 k-points) on 16 vCPUs, summing to 8.4 min.", "r²SCAN single point, 3 runs: from 19 s (18 atoms, 48 k-points) to 31 s (36 atoms, 30 k-points) on 4 vCPUs (Intel Xeon), summing to 78 s.", "r²SCAN single point with band energies, 5 runs (cell with vacuum): from 91 s (90 atoms, 9 k-points, bands at 17 k-points) to 3.2 min (108 atoms, 6 k-points, bands at 17 k-points) on 16 vCPUs (Intel Xeon), summing to 11 min.", "r²SCAN single point with band energies (18 atoms, 3×3×3 k-mesh, bands at 1 k-point): 8 s on 4 vCPUs (Intel Xeon).", "HSE06 single point with band energies (18 atoms, 3×3×3 k-mesh, bands at 3 k-points): 20 s on 16 vCPUs (Intel Xeon).", "HSE06 single point, 5 runs (cell with vacuum): from 65 s (72 atoms, 2 k-points) to 2.1 min (72 atoms, 4 k-points) on 16 vCPUs (Intel Xeon), summing to 8.0 min.", "Together these used 13 vCPU-hours.", "These runs were for 5 cuts of its faces together."]}}